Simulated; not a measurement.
{"formula": "BaMg(SO4)2", "space_group": "R-3", "property": "lattice thermal conductivity", "of": {"temperature_K": 600}, "method": {"name": "the phonons' Boltzmann equation with three-phonon, four-phonon and isotope scattering, and wave-like tunnelling between branches, on forces from r²SCAN", "program": "The DFT code, phono3py 4.13 and FourPhonon 1.3, with our own scripts for the force constants", "known_error": "In our test of r²SCAN near 300 K on 7 crystals with such strongly damped phonons, it was typically a factor of 1.4 from the measured value, and mostly too low."}, "notes": ["The crystal is taken as perfectly ordered, and any mixing of its elements on one kind of site, as in a solid solution, would usually lower the conductivity, and greatly if their masses differ widely.", "The conductivity is a mean over directions, for the perfect lattice as it is at 0 K, whether or not that survives to this temperature.", "The force constants were fitted to the forces in 118 randomly displaced supercells, with Born charges found by perturbation theory with r²SCAN.", "The strongest bonds set the cubic forces' share, which says little of a loosely held atom.", "The carriers' medians are weighted by the heat that each mode carries, and that of the free path needn't be the product of the other two. These medians follow whichever modes still carry the heat, so more scattering can raise them.", "Branches are counted from the lowest at each wavevector.", "The phonons' mesh has 729 wavevectors, and a listed mode's share of the heat is that of all its equivalent wavevectors together. The modes nearest Γ also stand for the longer waves that the mesh misses, so their shares, and those of the lowest frequencies, depend on the mesh. The four-phonon rates are sampled at random, so the lifetime and share of a mode that is scattered mostly that way can be far off.", "Tunnelling between branches is in the conductivity, and is left out of the shares of the heat and of the medians.", "An element's sites are numbered in the order in which the structure lists them.", "Wavevectors q are in the reciprocal axes of the conventional cell.", "The remaining notes are on the crystal's structure and ground state.", "The gap in r²SCAN is typically 20 to 30% too narrow, by our tests."], "caution": "Some of these results are doubtful; see the notes after them.", "structure": {"cell": {"a": 4.903, "c": 21.958}, "sites": [["Ba", "3a", 0, 0, 0], ["Mg", "3b", 0, 0, 0.5], ["S", "6c", 0, 0, 0.2431], ["O", "6c", 0, 0, 0.3109], ["O", "18f", 0.0249, 0.2986, 0.2227]], "relaxed_in": "r²SCAN", "starting_structure": "a calculated one from the Alexandria database"}, "values": {"conductivity_W_per_m_K": 1.5, "conductivity_by_axis_W_per_m_K": {"a": 1.6, "b": 1.6, "c": 1.1}, "isotopically_pure_conductivity_W_per_m_K": 1.5, "conductivity_in_100_nm_grains_W_per_m_K": 1.3, "conductivity_by_axis_within_one_100_nm_grain_W_per_m_K": {"a": 1.5, "b": 1.5, "c": 0.95}, "frequency_below_which_heat_is_carried_in_100_nm_grains_cm-1": {"50%": 68, "90%": 217}, "percent_of_heat_by_the_lowest_three_branches_in_100_nm_grains": 64, "lattice_thermal_diffusivity_mm2_per_s": 0.52, "isochoric_heat_capacity_MJ_per_m3_K": 2.8, "heat_carriers": {"median_free_path_nm": 5.9, "median_speed_km_per_s": 2.5, "median_lifetime_ps": 2.2, "percent_of_heat_capacity_that_carries_half_the_heat": 0.86}, "frequency_below_which_heat_is_carried_cm-1": {"50%": 57, "90%": 195}, "percent_of_heat_by_frequency_cm-1": {"0 to 50": 39, "50 to 100": 31, "100 to 150": 15, "150 to 200": 6, "200 to 250": 2, "250 to 300": 0, "300 to 350": 2, "350 to 400": 1, "over 400": 4}, "percent_of_heat_by_branch": {"1": 21, "2": 20, "3": 28, "4": 4, "5": 6, "6": 5, "7 to 36": 16}, "modes_that_carry_the_most_heat": [{"branch": 3, "at": "q = (1/9, 0, 0)", "equivalent_wavevectors": 6, "frequency_cm-1": 48, "speed_km_per_s": 5.3, "lifetime_ps": 4.2, "percent_of_heat": 5.1}, {"branch": 3, "at": "q = (0, 1/9, 1/3)", "equivalent_wavevectors": 6, "frequency_cm-1": 51, "speed_km_per_s": 4.7, "lifetime_ps": 5.5, "percent_of_heat": 4.4}, {"branch": 3, "at": "q = (0, 0, 1/3)", "equivalent_wavevectors": 2, "frequency_cm-1": 22, "speed_km_per_s": 4.3, "lifetime_ps": 30, "percent_of_heat": 4.2}, {"branch": 2, "at": "q = (1/9, 0, 1/3)", "equivalent_wavevectors": 6, "frequency_cm-1": 30, "speed_km_per_s": 2.8, "lifetime_ps": 14, "percent_of_heat": 3.9}, {"branch": 2, "at": "q = (1/9, 0, 0)", "equivalent_wavevectors": 6, "frequency_cm-1": 30, "speed_km_per_s": 3.3, "lifetime_ps": 7.5, "percent_of_heat": 3.6}, {"branch": 1, "at": "q = (1/9, 0, 1/3)", "equivalent_wavevectors": 6, "frequency_cm-1": 25, "speed_km_per_s": 2.5, "lifetime_ps": 15, "percent_of_heat": 3.3}, {"branch": 1, "at": "q = (1/9, 0, 0)", "equivalent_wavevectors": 6, "frequency_cm-1": 28, "speed_km_per_s": 3.2, "lifetime_ps": 7.0, "percent_of_heat": 3.2}, {"branch": 3, "at": "q = (1/9, 0, 1/3)", "equivalent_wavevectors": 6, "frequency_cm-1": 57, "speed_km_per_s": 5.0, "lifetime_ps": 2.2, "percent_of_heat": 2.0}], "heat_capacity_weighted_anharmonic_linewidth_percent_of_frequency": 5.2, "that_linewidth_without_four_phonon_scattering_percent": 3.1, "cubic_forces_at_classical_thermal_displacements_percent_of_harmonic": 18, "four_phonon_percent_of_heat_carrying_phonons_scattering": 19, "tunnelling_percent_of_conductivity": 28}, "ground_state": {"method": "r²SCAN", "program": "dft", "energy_above_hull_meV_per_atom": 5, "magnetic_order": "none"}, "notes_on_the_results": {"notes": ["The conductivity would be 22% higher without four-phonon scattering, and unchanged in the relaxation-time approximation.", "Our own correction for the longest sound waves, which phono3py's mesh samples poorly, gives 10% of the conductivity.", "The grains' walls are taken to scatter every phonon. The conductivity in grains includes 0.41 W/(m K) of tunnelling, which was calculated again with the walls' scattering added to the modes' widths. The values by axis within one grain include tunnelling.", "Tunnelling isn't calculated again for the mean values without four-phonon scattering and with one isotope of each element, but is held at 0.41 W/(m K).", "By the fitted force constants, the lowest optical mode at Γ is 98 cm⁻¹, moving the atoms mostly perpendicular to c, with 50% of its kinetic energy on Ba and 37% on O (37% on O2); and the lowest mode of the waves that double the cell, at q = (0, 1/2, 1), is 58 cm⁻¹, moving the atoms mostly along c, with 88% of its kinetic energy on Ba. A mode can be low because its atoms are heavy, so these shares needn't show which atom is held most loosely.", "At 600 K its phonons are strongly damped. Heat then also shifts their frequencies, which is left out, and can change the value by a third or more.", "A separate calculation of its harmonic spectrum, by frozen waves, found no imaginary mode at its own wavevectors."]}, "run_times": {"this_property": ["Drawing of randomly displaced supercells: 2 s on 4 vCPUs (AMD EPYC).", "r²SCAN single point, 82 runs: from 5 s (36 atoms, 6 k-points) to 23 s (48 atoms, 2×2×2 k-mesh) on 4 vCPUs (AMD EPYC), summing to 18 min.", "r²SCAN single point, 40 runs (60 atoms): from 6 s (6 k-points) to 12 s (2×2×2 k-mesh) on 16 vCPUs (AMD EPYC), summing to 5.5 min.", "r²SCAN DFPT permittivity and Born charges with their ground state (12 atoms, 81 k-points, further k-points of its own for the field's response): 9 s on 16 vCPUs (AMD EPYC).", "phono3py and FourPhonon, phonon Boltzmann transport with three-phonon scattering and randomly sampled four-phonon processes, after a fit of force constants to given forces (12 atoms, 729 three-phonon q-points): 4.2 min on 16 vCPUs (Intel Xeon).", "Together these used 3.8 vCPU-hours."]}}